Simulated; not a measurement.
{"formula": "BaSrSb2", "space_group": "P-62m", "property": "Bader charges", "method": {"name": "r²SCAN+rVV10, with Bader's analysis of the density", "program": "our DFT code", "known_error": "In our tests on over 100 crystals, our DFT code's and VASP's mean charges of an element differed by 0.01 e in the median, and by about 0.3 e at most, in perchlorates, where our DFT code's match a calculation with all the electrons."}, "notes": ["A Bader charge is not an oxidation state: in a salt it's usually smaller, and in an alloy it also counts how the atoms share the space.", "Our own script averages the atoms' charges, and gives any maximum of the density on a bond between two like atoms of a non-metal or metalloid to those atoms.", "The values leave out spin–orbit coupling.", "The remaining notes are on the crystal's structure and ground state.", "With spin–orbit coupling a gap in r²SCAN+rVV10 is usually too narrow, so it needn't be nearer the real one than the gap without."], "caution": "The crystal's structure or ground state is in some doubt; see the notes after the results.", "structure": {"cell": {"a": 9.018, "c": 6.819}, "sites": [["Ba", "3f", 0.3526, 0, 0], ["Sr", "3g", 0.6843, 0, 0.5], ["Sb", "2e", 0, 0, 0.2154], ["Sb", "4h", "1/3", "2/3", 0.2887]], "relaxed_in": "r²SCAN+rVV10", "starting_structure": "a calculated one from the Open Quantum Materials Database"}, "values": {"mean_charges_e": {"Ba": 1.3, "Sr": 1.41, "Sb": -1.35}, "mean_basin_volumes_Å3": {"Ba": 31.2, "Sr": 22.9, "Sb": 53.0}}, "ground_state": {"method": "r²SCAN+rVV10", "program": "our DFT code", "energy_above_hull_meV_per_atom": 14, "magnetic_order": "none"}, "notes_on_the_results": {"notes": ["The remaining notes are on the crystal's structure and ground state.", "In r²SCAN+rVV10, a gap as narrow as this crystal's is often half the real one, or less."]}, "run_times": {"this_property": ["Our DFT code, r²SCAN+rVV10 single point with Bader charges (12 atoms, 96 k-points): 39 s on 4 vCPUs (AMD EPYC)."]}}